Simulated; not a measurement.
{"formula": "C6H4Ag2N4", "space_group": "P2_1/c", "property": "effective masses", "method": {"name": "r²SCAN+rVV10 without spin–orbit coupling or phonons, as the bare bands' conductivity masses, averaged over each edge's carriers at 300 K", "program": "The DFT code and BoltzTraP2 26.3.1", "known_error": "In our tests against HSE06 with spin–orbit coupling, r²SCAN's mean masses were 8% off for the electrons of 12 semiconductors and 13% off for the holes of nine, which were mostly too light."}, "notes": ["A carrier's mass is the harmonic mean over directions.", "The distance to the next band is the least at one k-point, among the states within 0.1 eV of the edge.", "Coordinates of k are in the reciprocal axes of the conventional cell.", "The remaining notes are on the crystal's structure and ground state.", "The gap in r²SCAN+rVV10 is typically 20 to 30% too narrow, by our tests."], "values": {"electron_mass_mₑ": 1.7, "electron_masses_by_direction_mₑ": {"along b": 0.94, "normal to the ab plane": 1.7, "along a": 7.6}, "electron_mass_within_layers_mₑ": 1.6, "electron_density_of_states_mass_mₑ": 2.6, "effective_density_of_conduction_states_at_300_K_per_cm3": 1e+20, "conduction_bottom_at": "near k = (0.29, 0, −0.07)", "distance_to_the_next_conduction_band_eV": 0.19, "hole_mass_mₑ": 2.9, "hole_masses_by_direction_mₑ": {"at 20° from the normal to the bc plane": 1.7, "along b": 2.8, "at 20° from c": 10}, "hole_mass_within_layers_mₑ": 2.1, "hole_density_of_states_mass_mₑ": 3.4, "effective_density_of_valence_states_at_300_K_per_cm3": 1.5e+20, "valence_top_at": "Γ", "distance_to_the_next_valence_band_eV": 0.1}, "structure": {"cell": {"a": 9.219, "b": 5.919, "c": 6.381, "beta": 95.72}, "sites": [["Ag", "4e", 0.0027, 0.1963, 0.1777], ["C", "4e", 0.3305, 0.6938, 0.9821], ["C", "4e", 0.3353, 0.15, 0.3497], ["C", "4e", 0.424, 0.5106, 0.9605], ["N", "4e", 0.197, 0.6445, 0.8921], ["N", "4e", 0.2001, 0.0671, 0.3085], ["H", "4e", 0.3526, 0.6448, 0.5572], ["H", "4e", 0.3611, 0.1823, 0.7984]], "relaxed_in": "r²SCAN+rVV10", "starting_structure": "a measured one from the Crystallography Open Database"}, "ground_state": {"method": "r²SCAN+rVV10", "program": "dft", "energy_above_hull_meV_per_atom": 310, "magnetic_order": "none"}, "notes_on_the_results": {"notes": ["The remaining notes are on the crystal's structure and ground state.", "Its volume ends 6% smaller than in the measured structure from which it began. The calculation leaves out thermal and zero-point expansion."]}, "run_times": {"this_property": ["r²SCAN+rVV10 single point with band energies, 5 runs (32 atoms, 24 k-points): from 9 s (bands at 48 k-points) to 31 s (bands at 320 k-points) on 16 vCPUs (AMD EPYC), summing to 1.9 min.", "r²SCAN+rVV10 single point with band energies (32 atoms, 24 k-points, bands at 1 k-point): 13 s on 4 vCPUs (AMD EPYC).", "BoltzTraP2, band interpolation and Boltzmann transport (32 atoms, 6 bands, 547 irreducible k-points): 6 s on 4 vCPUs (AMD EPYC).", "Together these used 32 vCPU-minutes."]}}